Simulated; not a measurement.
{"formula": "YSc2Mg3", "space_group": "P4/mmm", "property": "magnetic moments under pressure", "method": {"name": "r²SCAN, from cells of slightly less and more volume with the shape and atoms relaxed, at 0 K", "program": "dft", "known_error": "In our tests of r²SCAN on three strongly magnetic metals, the net moment's fall with pressure was within 12% of the measured one in two of them, but three times too small in YFe₂, and in 29 crystals whose d ln m/d ln V was 1 or more, another meta-GGA found no magnetic order in half, and typically differed by a factor of two in the rest."}, "caution": "Some of these results are doubtful; see the notes after them.", "values": {"log_moment_slope_with_log_volume": 1.21, "hydrostatic_bulk_modulus_GPa": 48.6}, "structure": {"cell": {"a": 3.67, "c": 11.039}, "sites": [["Y", "1a", 0, 0, 0], ["Sc", "2g", 0, 0, 0.3405], ["Mg", "1d", 0.5, 0.5, 0.5], ["Mg", "2h", 0.5, 0.5, 0.1836]], "relaxed_in": "r²SCAN", "starting_structure": "a calculated one from the Alexandria database"}, "ground_state": {"method": "r²SCAN", "program": "dft", "energy_above_hull_meV_per_atom": 10, "magnetic_order": "ferrimagnetic", "kind_of_order_is_decided_in_this_method": false}, "notes_on_the_results": {"notes": ["With 2% less and more volume (steps of 0.02 in ln V), and the shape and atoms relaxed, in the same magnetic order, the pressure changes by +1.01 and −0.94 GPa, which is a bulk modulus of 48.6 GPa. Each 1% of volume changes a by 0.36% and c by 0.29%.", "The integral of the spin density's size, which is 0.18 μB per atom, changes by −2.40% when squeezed and by +2.45% when stretched, so d ln m/d ln V is 1.21. The net moment changes by +0.001 and −0.003 μB per formula unit.", "Its elastic constants didn't settle whether the structure is mechanically stable, and these results are for it with its symmetry kept.", "The remaining notes are on the crystal's structure and ground state.", "The magnetic order is undecided, since the lowest states are too close to rank with confidence. DFT often gives a metal weak moments that the real one lacks, so this one's may not be real."]}, "run_times": {"this_property": ["r²SCAN relaxation in a fixed cell, 6 runs (12 atoms, 336 k-points, spin-polarised): from 47 s (1 step) to 1.9 min (3 steps) on 16 vCPUs (AMD EPYC), summing to 8.4 min."]}}